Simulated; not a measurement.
{"film": "amorphous InGaZnO₄ of low density (4.75 g/cm³)", "defect": "an oxygen vacancy", "method": "Plane-wave PAW DFT in VASP 6.6.1, with the potentials In_d, Ga_d_GW, Zn, O and H, at 450 eV, in a periodic amorphous cell of about 72 metal atoms, made self-consistent at the one k-point (¼, ¼, ¼). Each run begins with a rough one in PBEsol, which in a charged cell gives a BRMIX warning, as it starts from neutral atoms. Every run is a single point at a structure that r²SCAN relaxed in our DFT code, in a cell that a learned potential had quenched. A defect's structure is a minimum from a search about one site. It needn't be the lowest there, nor its charge the stable one. The cell has one defect for about 100 O, and a uniform background cancels any charge. Its O are matched to the perfect film's by the least movement, which also names any vacant site, and a distance from the defect is from the nearest of that site and its H. The O K edge is the absorption of X-rays by one O's 1s electron, in the dipole approximation, as the mean of three polarisations. The cell is made self-consistent, without spin, with a whole 1s electron or half of one taken from that O and from the cell, in the meta-GGA r²SCAN or LAK. With that density held, the empty levels are found at four special k-points. A line's energy is its level, plus the cost in total energy of the whole hole in the same functional, plus one constant for each method, which puts crystalline ZnO's highest peak at 537.6 eV, the median of seven published spectra, which span 1.1 eV. Lines are Gaussians, 1 eV wide at half height, and there are no vibrations or excitations of a second electron. Everything is for 528 to 548 eV. The edge is where the cross-section first reaches 0.25 Mb, the mean energy is weighted by it, and a peak is a maximum that stands out by 3% of the highest. An initial-state shift is the depth of r²SCAN's 1s level with no hole, less the mean in the perfect cell. For that, the levels of the half of the atoms that lie furthest from the defect are aligned with the perfect cell's. The O is the hydroxyl's, or at a vacancy the one within 4 Å whose level the vacancy changes most, up or down. It's compared with the O at the same site of the perfect film. A film's spectrum would be the mean over all its O. The initial-state shifts aren't corrected for the charged defect's periodic images or background. In, Ga and Zn count as bonded to O within 2.65, 2.35 and 2.5 Å, and to H within 2.45, 2.2 and 2.25, and H to O within 1.3.", "film's_making": "The film is modelled by 8 cubic, periodic and stoichiometric cells of 168 atoms, with no surface and no hydrogen of their own. A learned potential cooled each from a melt, at 10 K/ps from 1,900 to 700 K, in a swollen box that it then released, which left it less dense, with wider voids. r²SCAN relaxed the cells to zero pressure, though a cube keeps a shear stress of about 1 GPa, and aged them: it put a vacancy (neutral, and +2) or a proton at each O, or a hydride beside each metal atom, relaxed, undid that and relaxed again, and kept any form that was over 0.04 eV lower with no O–O or metal–metal bond. A wider search can still find lower ones. A sputtered or ALD film isn't made so, and its structure may differ.", "known_errors": "At three sites in r²SCAN with a whole hole, a 3×3×3 mesh in place of the four k-points changed the cross-section by 1% on average, and moved the edge and peaks by at most 0.1 eV, though a faint peak can come or go. No larger cell was tried, and no second code has repeated a spectrum.", "lab_check": "Six measured peaks of crystalline β-Ga₂O₃, In₂O₃ and Mg(OH)₂ were compared with our nearest ones. On the scale that we had fixed beforehand, from the highest peaks of ZnO and MgO, r²SCAN's with a whole hole were 1.0 eV off on average, or 30% of the peaks' spacing, which misses our bar of 15%. That matched different peaks of MgO, so after seeing the spectra we set the scale here on ZnO alone. On it the miss is 0.5 eV (15%) with a whole hole in either functional, which is no fresh test. Half a hole does as well on the oxides, but gives no separate first peak in the hydroxide. The heights weren't checked, and we found no measured spectrum of a film like these or of a defect.", "series": "O K edges: oxygen vacancies in amorphous InGaZnO₄ of low density (4.75 g/cm³)", "cell": {"name": "cell 5, site 150", "atoms_with_no_defect": "In24 Ga24 Zn24 O96", "side_Å": 13.77, "film's_density_g/cm³": 4.75}, "charge": "+2", "metals_about_the_vacant_site_in_the_perfect_film": "In2Ga", "atoms_within_4_Å_of_the_defect_or_described_below,_by_their_numbers_in_this_cell,_xyz_in_Å": "the vacant site: 0.00 0.00 0.00; In 23: -0.42 -1.88 0.94; O 133: 0.68 -0.30 -2.18; O 146: 1.55 -1.53 0.78; In 17: 2.19 -0.30 -0.72; Ga 28: -0.42 1.16 -2.38; O 86: -1.06 -0.60 2.46; O 164: -1.02 2.38 1.34; O 135: 0.33 2.53 -1.44; O 78: -2.18 0.88 -1.98; Ga 34: -1.45 1.18 2.70; O 132: -1.63 -2.82 -0.43; O 157: 2.98 1.43 -0.23; Ga 27: 2.80 2.28 1.35; Zn 62: 2.14 2.97 -1.29; O 95: 2.93 -1.96 -1.68; Zn 51: 2.47 -3.13 -0.18", "O": "atom 86", "is": "the most changed O within 4 Å", "neighbours_(and_how_many_O_each_metal_has)": "Ga at 1.84 Å (4 O), In at 2.09 Å (4 O), In at 2.14 Å (5 O)", "from_the_defect_Å": 2.75, "in_the_perfect_film": "Ga at 1.82 Å (4 O), In at 2.11 Å (5 O), In at 2.11 Å (5 O)", "moved_from_there_Å": 0.17, "initial-state_shift_in_r²SCAN_eV": 0.25, "of_which_the_change_from_the_perfect_film_eV": 0.41, "absorption_in_the_perfect_film": {"cross-section_in_Mb_at_every_0.5_eV_from_528_eV": {"r²SCAN, whole hole": "0.00 0.00 0.00 0.00 0.00 0.01 0.03 0.11 0.25 0.49 0.81 0.99 0.95 0.87 0.76 0.69 0.76 0.78 0.77 0.72 0.68 0.74 0.72 0.63 0.54 0.48 0.49 0.50 0.48 0.40 0.31 0.28 0.28 0.28 0.33 0.37 0.39 0.39 0.38 0.35 0.35", "r²SCAN, half a hole": "0.00 0.00 0.00 0.00 0.01 0.03 0.08 0.14 0.24 0.41 0.64 0.81 0.89 0.89 0.81 0.80 0.88 0.94 0.91 0.82 0.88 0.93 0.89 0.81 0.71 0.68 0.68 0.68 0.60 0.47 0.39 0.35 0.33 0.37 0.41 0.42 0.43 0.44 0.41 0.38 0.38", "LAK, whole hole": "0.00 0.00 0.00 0.00 0.00 0.01 0.04 0.13 0.29 0.56 0.87 1.00 0.95 0.86 0.77 0.71 0.70 0.65 0.67 0.68 0.69 0.75 0.69 0.59 0.49 0.45 0.47 0.48 0.44 0.38 0.31 0.28 0.28 0.29 0.33 0.37 0.38 0.38 0.36 0.35 0.34"}, "peaks_in_eV_(and_Mb)": {"r²SCAN, whole hole": "533.6 (0.99), 536.4 (0.78), 538.6 (0.75), 546.6 (0.39)", "r²SCAN, half a hole": "534.2 (0.90), 536.6 (0.94), 538.4 (0.93), 546.4 (0.45)", "LAK, whole hole": "533.5 (1.01), 538.5 (0.75), 541.3 (0.48), 546.4 (0.38)"}, "edge_eV": {"r²SCAN, whole hole": 531.99, "r²SCAN, half a hole": 532.04, "LAK, whole hole": 531.89}, "mean_energy_eV": {"r²SCAN, whole hole": 538.53, "r²SCAN, half a hole": 538.85, "LAK, whole hole": 538.44}}, "absorption_with_the_defect": {"cross-section_in_Mb_at_every_0.5_eV_from_528_eV": {"r²SCAN, whole hole": "0.00 0.00 0.00 0.00 0.00 0.03 0.10 0.24 0.45 0.63 0.75 0.83 0.81 0.74 0.72 0.68 0.74 0.79 0.81 0.85 0.82 0.77 0.71 0.59 0.51 0.48 0.46 0.43 0.40 0.37 0.31 0.26 0.26 0.27 0.28 0.31 0.31 0.34 0.41 0.44 0.41", "r²SCAN, half a hole": "0.00 0.00 0.00 0.00 0.01 0.05 0.14 0.26 0.40 0.58 0.71 0.76 0.73 0.73 0.75 0.75 0.81 0.87 0.96 1.03 1.02 0.99 0.88 0.78 0.74 0.69 0.63 0.59 0.55 0.45 0.35 0.32 0.31 0.32 0.34 0.34 0.34 0.41 0.47 0.46 0.44", "LAK, whole hole": "0.00 0.00 0.00 0.00 0.01 0.05 0.13 0.28 0.49 0.66 0.75 0.82 0.80 0.76 0.72 0.69 0.74 0.74 0.72 0.78 0.78 0.75 0.66 0.53 0.47 0.44 0.43 0.43 0.40 0.35 0.29 0.26 0.27 0.27 0.30 0.31 0.30 0.34 0.40 0.42 0.39"}, "peaks_in_eV_(and_Mb)": {"r²SCAN, whole hole": "533.7 (0.84), 537.5 (0.85), 547.4 (0.44)", "r²SCAN, half a hole": "533.5 (0.76), 537.5 (1.03), 547.1 (0.47)", "LAK, whole hole": "533.6 (0.83), 536.2 (0.75), 537.7 (0.79), 547.3 (0.42)"}, "edge_eV": {"r²SCAN, whole hole": 531.54, "r²SCAN, half a hole": 531.44, "LAK, whole hole": 531.42}, "mean_energy_eV": {"r²SCAN, whole hole": 538.38, "r²SCAN, half a hole": 538.67, "LAK, whole hole": 538.27}}, "change_from_the_perfect_film_eV": {"edge": {"r²SCAN, whole hole": -0.45, "r²SCAN, half a hole": -0.6, "LAK, whole hole": -0.47}, "mean energy": {"r²SCAN, whole hole": -0.15, "r²SCAN, half a hole": -0.19, "LAK, whole hole": -0.17}}, "run_times": ["r²SCAN ground state, with core levels and field gradients, in VASP, 2 runs (167 to 168 atoms): 539 to 758 s each on 16 vCPUs (AMD EPYC, Intel Xeon).", "r²SCAN single point with a core hole, and its absorption at that density, in VASP, 2 runs (167 to 168 atoms): 3,344 to 3,518 s each on 16 vCPUs (AMD EPYC).", "r²SCAN single point with half a core hole, and its absorption at that density, in VASP, 2 runs (167 to 168 atoms): 3,622 to 4,401 s each on 16 vCPUs (AMD EPYC, Intel Xeon).", "LAK single point with a core hole, and its absorption at that density, in VASP, 2 runs (167 to 168 atoms): 3,195 to 4,242 s each on 16 vCPUs (AMD EPYC).", "LAK ground state, with core levels and field gradients, in VASP, 2 runs (167 to 168 atoms): 1,189 to 1,734 s each on 16 vCPUs (AMD EPYC, Intel Xeon)."]}